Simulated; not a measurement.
{"formula": "ZrTiMoO6", "space_group": "Pc", "property": "lattice thermal conductivity", "of": {"temperature_K": 300}, "method": {"name": "the phonons' Boltzmann equation with three-phonon, four-phonon and isotope scattering but none by spins, and wave-like tunnelling between branches, on forces from r²SCAN+U", "program": "The DFT code, phono3py 4.13 and FourPhonon 1.3, with our own scripts for the force constants", "known_error": "Our test against measurement left out runs that failed such a check."}, "notes": ["Zr and Ti are ordered here on sites with like surroundings, over which a real sample may mix them at random. The conductivity is the ordered model's. Scattering by disorder is left out, so the disordered alloy's may be several times lower, above all where it mixes unlike masses.", "The forces are those of the ferromagnetic state that was calculated, at 0 K. Heat that the spins carry is left out, and so is their scattering of phonons. That scattering would lower the lattice's part, above all where the spins are disordered. In our test at 300 K, MnF₂, MnO and MnTe, and NiO and Fe₂O₃ with a U, came out at 0.7 to 1.4 times their measured conductivities, but Cr₂O₃ at 3.4 times.", "Wavevectors q are in the reciprocal axes of the conventional cell.", "The remaining notes are on the crystal's structure and ground state.", "The gap in r²SCAN+U may be too narrow, but a U on Mo or W can also open a gap in a crystal that is really a metal.", "r²SCAN+U can choose the wrong magnetic order, or give one to a crystal that really has none.", "With a U, an order of the d orbitals can distort a crystal far more than it really does."], "caution": "Some of these results are doubtful; see the notes after them.", "structure": {"cell": {"a": 4.721, "b": 4.727, "c": 10.459, "beta": 116.15}, "sites": [["Zr", "2a", 0, 0.2488, 0], ["Ti", "2a", 0.3245, 0.2521, 0.3345], ["Mo", "2a", 0.6658, 0.2478, 0.6679], ["O", "2a", 0.0399, 0.0386, 0.8341], ["O", "2a", 0.3046, 0.4444, 0.4929], ["O", "2a", 0.3718, 0.0534, 0.1754], ["O", "2a", 0.6278, 0.4473, 0.8291], ["O", "2a", 0.6852, 0.069, 0.4979], ["O", "2a", 0.979, 0.447, 0.1764]], "relaxed_in": "r²SCAN+U (U = 1.4 eV on Ti and 2.7 eV on Mo)", "starting_structure": "a calculated one from the Alexandria database"}, "values": {"conductivity_W_per_m_K": null}, "ground_state": {"method": "r²SCAN+U", "program": "dft", "energy_above_hull_meV_per_atom": 61, "magnetic_order": "ferromagnetic", "kind_of_order_is_decided_in_this_method": false}, "notes_on_the_results": {"notes": ["The conductivity isn't settled, since the fitted force constants miss the cubic forces by 26.8%, where the limit is 25%. That is a failure of the fit, which in a magnet or a metal can come of the electrons changing their state as the atoms move.", "The solution itself came to 6.82 W/(m K), as a mean over directions. That and the figures below may be far off, and count as no values. The force constants were fitted to the forces in 70 randomly displaced supercells, with Born charges found by perturbation theory with PBEsol+U, on the crystal as relaxed in that, with a U of 4.38 eV on Mo.", "By direction, the solution came to 6.38 W/(m K) along a, 6.18 along b and 7.77 along c.", "The heat capacity is 2.72 MJ/(m³ K). In displacements as large as classical thermal motion's, the cubic forces are 15% of the harmonic ones. The strongest bonds set that figure, which says little of a loosely held atom. Over all the modes, most of which carry little heat, the phonons' widths are on average 2.7% of their frequencies. Four-phonon collisions make 7% of the scattering of those that carry the heat.", "Half of the heat is carried by phonons below 74 cm⁻¹, and nine tenths below 218, in a spectrum that reaches 783. Half is carried by free paths of over 29 nm, in modes that hold 0.74% of the heat capacity. Half is carried by phonons that are faster than 3.8 km/s, and half by those that live longer than 6.6 ps. These medians follow whichever modes still carry the heat, so more scattering can raise them.", "By frequency, in steps of 50 cm⁻¹ from zero, the shares of the heat are 21, 41, 16, 10, 5 and 3%, with 4% above 300. By branch, counted from the lowest at each wavevector, the first 6 carry 30, 17, 17, 4, 5 and 3%, and the other 48 together 24%.", "These are the 8 modes with the largest shares of the heat on this mesh of 405 wavevectors, each with its number of equivalent wavevectors, its frequency, speed and lifetime, and their joint share: branch 3 at q = (0, 0, 1/5), ×2, 63 cm⁻¹, 8.8 km/s, 24 ps, 4.7%; branch 1 at q = (0, 1/9, 0), ×2, 34 cm⁻¹, 4.1 km/s, 54 ps, 2.8%; branch 1 at q = (0, 0, 1/5), ×2, 30 cm⁻¹, 4.0 km/s, 65 ps, 2.7%; branch 1 at q = (1/9, 0, −1/5), ×2, 35 cm⁻¹, 4.0 km/s, 51 ps, 2.5%; branch 2 at q = (0, 0, 1/5), ×2, 31 cm⁻¹, 4.1 km/s, 55 ps, 2.4%; branch 3 at q = (1/9, 0, −1/5), ×2, 66 cm⁻¹, 7.6 km/s, 13 ps, 2.2%; branch 1 at q = (0, 1/9, 1/5), ×4, 42 cm⁻¹, 3.8 km/s, 31 ps, 2.2%; branch 3 at q = (1/9, 0, 0), ×2, 66 cm⁻¹, 7.5 km/s, 13 ps, 2.2%. The modes nearest Γ also stand for the longer waves that the mesh misses, so their shares, and those of the lowest frequencies, depend on the mesh.", "It would be 7% higher without four-phonon scattering, 1% higher with one isotope of each element, and the same by relaxation times. Tunnelling between modes gives 11% of it, or 0.75 W/(m K), which is left out of the shares of the heat above. Our own correction for the longest sound waves, which phono3py's mesh samples poorly, gives 14% of the conductivity. In grains of 100 nm, whose walls scatter every phonon, it is 4.86 W/(m K), or 71% as much. That includes 0.75 W/(m K) of tunnelling, which was calculated again with the walls' scattering added to the modes' widths. Of the heat in those grains, tunnelling aside, half is carried below 102 cm⁻¹ and nine tenths below 248, and the lowest three branches carry 51%. With tunnelling, the conductivity within such a grain is 4.65 W/(m K) along a, 4.60 along b and 5.29 along c. Tunnelling isn't calculated again for the mean values without four-phonon scattering and with one isotope of each element, but is held at 0.75 W/(m K).", "By the fitted force constants, the lowest optical mode at Γ is 87 cm⁻¹, moving the atoms mostly along a, with 74% of its kinetic energy on Zr and 14% on Ti; and the lowest mode of the waves that double the cell, at q = (0, 0, 1/2), is 62 cm⁻¹, with 48% of its kinetic energy on Zr, 25% on Mo, 14% on O and 13% on Ti. A mode can be low because its atoms are heavy, so these shares needn't show which atom is held most loosely.", "A separate calculation of its harmonic spectrum, by frozen waves, found no imaginary mode at its own wavevectors.", "The remaining notes are on the crystal's structure and ground state.", "The crystal's relaxation began in space group P4_2nm with 18 atoms in the primitive cell, and didn't keep that symmetry.", "The gap depends on the magnetic order: on the k-points of the final runs in r²SCAN+U, an order with opposed spins at +1.4 meV per Mo has a gap about 0.4 eV wider than the given order's."]}, "run_times": {"this_property": ["Drawing of randomly displaced supercells: 4 s on 4 vCPUs (Intel Xeon).", "r²SCAN+U single point, 74 runs (spin-polarised): from 1.7 min (144 atoms, 4 k-points) to 13 min (180 atoms, 9 k-points) on 16 vCPUs, summing to 5.9 h.", "PBEsol+U single point, 2 runs (36 atoms, 24 k-points, spin-polarised): 70 to 82 s each on 4 vCPUs (Intel Xeon).", "PBEsol+U single point (18 atoms, 180 k-points, spin-polarised): 31 s on 16 vCPUs (Intel Xeon).", "PBEsol+U search for the lowest filling of the orbitals (36 atoms, 6 k-points, spin-polarised, light settings): 8.7 min on 4 vCPUs (Intel Xeon).", "PBEsol+U relaxation, 2 runs (36 atoms, spin-polarised): 56 s (90 k-points, 2 steps) and 83 s (24 k-points, 11 steps) on 16 vCPUs (Intel Xeon).", "PBEsol+U single point with band energies, 3 runs (18 atoms, 180 k-points, spin-polarised): from 23 s (bands at 24 k-points) to 56 s (bands at 115 k-points) on 16 vCPUs (Intel Xeon), summing to 1.9 min.", "PBEsol+U DFPT permittivity and Born charges with their ground state (18 atoms, 120 k-points, further k-points of its own for the field's response, spin-polarised): 3.7 min on 16 vCPUs (Intel Xeon).", "phono3py and FourPhonon, phonon Boltzmann transport with three-phonon scattering and randomly sampled four-phonon processes, after a fit of force constants to given forces (18 atoms, 405 three-phonon q-points): 11 min on 16 vCPUs (Intel Xeon).", "Together these used 101 vCPU-hours."]}}